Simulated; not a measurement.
{"material": "amorphous In₆₁Si₂₈Sn₁₁ oxide", "nominal_atomic_percent": {"In": 22.63, "O": 62.89, "Si": 10.39, "Sn": 4.08}, "how_its_cells_were_made": "The learned potential PET-MAD-S 1.6 cooled 6 melts of about 98 atoms (starting temperature 3300 to 4000 K) at 72 to 88 K/ps, with its pressure corrected to DFT's, to 45% of their starting temperature, and then to 300 K in a few ps. VASP, in r²SCAN+rVV10 without spin, then relaxed each glass's atoms and volume at 0 K. Springs kept the hot anions from pairing. So fast a quench leaves more disorder than a real glass has, and the composition may really crystallise or unmix.", "cell": "Number 1 of 6. One cell's values scatter about the glass's.", "atoms_in_the_cell": {"In": 22, "O": 61, "Si": 10, "Sn": 4}, "structure": {"method": "A learned potential's quench, last relaxed in r²SCAN+rVV10 by our DFT code.", "cubic_cell_side_angstrom": 10.785, "positions_angstrom": {"In": [[5.68, 4.68, 1.16], [3.14, 7.5, 1.13], [8.42, 7.27, 7.66], [0.41, 5.24, 3.59], [8.86, 8.17, 2.17], [5.98, 0.27, 8.54], [3.72, 1.02, 6.44], [5.78, 7.51, 10.0], [0.29, 9.23, 9.96], [0.76, 9.04, 5.96], [3.38, 6.34, 6.9], [6.54, 7.2, 4.99], [1.73, 1.65, 3.95], [1.97, 3.5, 7.38], [9.38, 1.43, 8.61], [4.12, 0.3, 1.07], [5.43, 2.84, 3.92], [8.33, 4.73, 9.73], [10.28, 3.16, 1.08], [7.31, 1.64, 0.65], [9.31, 0.67, 3.49], [5.17, 3.5, 8.96]], "O": [[2.32, 1.79, 8.44], [4.17, 7.41, 8.47], [4.09, 3.66, 0.13], [9.25, 8.69, 9.15], [8.3, 0.14, 10.23], [4.66, 6.1, 5.18], [7.85, 5.54, 1.03], [3.26, 1.8, 2.36], [10.54, 2.72, 7.3], [7.24, 6.4, 9.12], [1.42, 5.54, 7.42], [2.37, 10.55, 5.0], [10.39, 7.27, 6.35], [1.39, 2.51, 0.1], [10.5, 5.06, 0.05], [7.62, 8.42, 0.49], [2.59, 8.01, 5.69], [10.47, 9.32, 1.21], [5.11, 1.89, 7.74], [10.56, 9.06, 3.83], [3.75, 7.16, 3.11], [6.64, 3.49, 10.55], [5.58, 0.82, 10.52], [1.43, 9.04, 8.2], [0.21, 0.54, 9.55], [1.26, 7.44, 10.67], [3.74, 4.51, 7.86], [5.79, 3.76, 5.67], [7.45, 5.83, 6.22], [4.28, 10.15, 7.59], [4.06, 4.44, 2.98], [2.02, 5.53, 1.33], [10.44, 2.1, 4.69], [8.34, 3.29, 5.8], [2.19, 5.48, 4.55], [6.19, 1.45, 2.49], [0.55, 0.46, 2.69], [10.03, 10.34, 6.46], [1.06, 3.41, 2.65], [7.82, 8.73, 6.28], [7.87, 0.31, 5.01], [6.7, 4.35, 2.98], [8.93, 1.88, 1.9], [6.69, 9.15, 9.03], [9.13, 2.83, 10.09], [2.52, 0.04, 10.4], [10.54, 4.67, 5.63], [10.65, 6.76, 2.11], [2.12, 9.03, 2.43], [7.87, 6.72, 3.39], [7.89, 0.41, 7.57], [4.87, 6.45, 0.67], [4.62, 9.85, 2.64], [5.05, 0.98, 4.83], [2.57, 2.56, 5.61], [5.47, 8.93, 4.81], [9.39, 4.47, 2.96], [7.1, 3.89, 8.02], [7.91, 9.93, 2.77], [9.62, 5.52, 8.06], [4.13, 8.93, 10.69]], "Si": [[9.93, 3.11, 5.84], [3.65, 5.75, 3.94], [7.12, 4.2, 6.43], [10.7, 5.79, 6.91], [1.63, 1.29, 9.81], [8.0, 9.35, 10.01], [0.61, 9.62, 2.54], [8.42, 10.26, 6.31], [0.6, 6.19, 0.74], [8.02, 5.24, 2.61]], "Sn": [[2.68, 3.52, 1.45], [6.23, 10.56, 3.72], [3.26, 9.14, 8.88], [3.48, 8.99, 4.14]]}}, "density": {"method": "The volume that VASP's r²SCAN+rVV10 gave after the learned potential's quench.", "known_error": "It was 4% from the measured density (root mean square) in 45 oxide glasses and dense films.", "g_per_cm3": 5.64}, "thermal_conductivity": {"method": "Calculated by the harmonic theory of Allen and Feldman, in r²SCAN+rVV10 without spin, by our plane-wave PAW DFT code. That relaxed the cell's atoms again at its volume, to 0.003 eV/Å, and found its force constants by perturbation theory, at 500 eV and Γ. They were interpolated to 4×4×4 wavevectors, with the long-ranged forces of the Born charges. A mode's diffusivity sums its couplings to the others by the heat flux, and we gave that sum's delta function a Gaussian's standard deviation of 1.2 meV, which is four spacings of the lower half of the modes. The modes have Bose–Einstein statistics, and the structure is frozen at every temperature. Anharmonicity, the long free paths of sound waves, any electrons' heat and a film's interfaces are left out.", "known_error": "It usually reads low, and it failed its check on films. For about 55 bulk oxide glasses at room temperature, it gave a median 0.8 of the measured value, and 0.65 to 1.1 for eight in ten. About a quarter of those were measured as diffusivities, which we multiplied by our own heat capacities. For 19 oxide and nitride films the median was 0.8 too, but that range was 0.5 to 1.6, and it predicted the changes between one laboratory's films no better than assuming none. In–Zn and In–Ga–Zn oxides read 0.45 to 0.75, and no oxide of Hf or Zr could be checked. Other temperatures are nearly unchecked, and the cold values can be much lower still, as Si₃N₄'s was at 100 K.", "at_300_k_w_per_m_k": 0.662, "along_x_y_and_z_at_300_k_w_per_m_k": [0.756, 0.628, 0.603], "by_temperature_w_per_m_k": {"100 K": 0.4, "150 K": 0.509, "200 K": 0.579, "250 K": 0.628, "300 K": 0.662, "400 K": 0.706, "500 K": 0.731, "600 K": 0.747}}, "dielectric_response": {"method": "Perturbation theory in r²SCAN+rVV10 by our DFT code, on a shifted 2×2×2 mesh, with the ions' part from the harmonic modes at Γ. One soft mode can dominate that part in a cell.", "known_error": "These weren't themselves checked against measurements. In 356 oxide cells both constants were a median 2% above those of a method in VASP, whose static constant erred by about 25% against measured oxides. That one was 1.6 to 1.8 times too high for five of nine films with much La or Zr, and only 0.4 to 0.6 of the four highest measured constants, those of Nb₂O₅, SrTa₂O₆, LaLuO₃ and a bismuth borate.", "electronic_dielectric_constant": 3.67, "static_dielectric_constant": 12.9, "mean_born_charges_e": {"In": 3.31, "O": -1.97, "Si": 3.21, "Sn": 3.85}}, "run_times": ["r²SCAN+rVV10 relaxation, perturbation theory with a field and Allen–Feldman sums in our DFT code (97 atoms): 482 s on 16 vCPUs (AMD EPYC)."]}